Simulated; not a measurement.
{"formula": "FeCo2NiN", "space_group": "P4/mmm", "property": "plasma frequency and Fermi velocity", "method": {"name": "r²SCAN", "program": "The DFT code and BoltzTraP2 26.3.1", "known_error": "In our tests on 28 metals, its plasma frequencies missed the measured ones by 13% in the median and were mostly too high, most of all in the magnets Fe and FeSn, at 1.7 and 2.6 times the measured."}, "notes": ["BoltzTraP2 interpolated the bands from 356 irreducible k-points. The sums over the Fermi surface are at 300 K, without spin–orbit coupling. The plasma frequency is Drude's, unscreened. All electrons are taken to have one mean free path λ, which isn't calculated. Correlations that make electrons heavier are left out.", "These are the figures of the magnetic order that is given, and can change much with that order.", "The remaining notes are on the crystal's structure and ground state.", "r²SCAN can give a metal moments that are too large, or that the real one lacks, and can choose the wrong order."], "structure": {"cell": {"a": 3.687, "c": 3.796}, "sites": [["Fe", "1a", 0, 0, 0], ["Co", "2e", 0, 0.5, 0.5], ["Ni", "1c", 0.5, 0.5, 0], ["N", "1b", 0, 0, 0.5]], "relaxed_in": "r²SCAN", "starting_structure": "a calculated one from the Alexandria database"}, "values": {"plasma_frequency_eV": 3.38, "rms_fermi_velocity_1e5_m_per_s": 2.6, "resistivity_times_mean_free_path_1e-16_ohm_m2": 12.7, "lowest_plasma_frequency_eV": 3.37, "highest_plasma_frequency_eV": 3.39, "resistivity_times_mean_free_path_along_best_axis_1e-16_ohm_m2": 12.6, "resistivity_times_mean_free_path_along_worst_axis_1e-16_ohm_m2": 12.7, "spin_polarisation_of_current_percent": 4}, "ground_state": {"method": "r²SCAN", "program": "dft", "energy_above_hull_meV_per_atom": 93, "magnetic_order": "ferromagnetic"}, "notes_on_the_results": {"notes": ["The plasma frequency is 3.37 eV in the ab plane and 3.39 along c, with a root mean square of 3.38.", "The resistivity times λ is 12.7 × 10⁻¹⁶ Ω m² in the ab plane and 12.6 along c, with a harmonic mean of 12.7.", "The mean plasma frequency is 2.44 eV for the majority spin and 2.34 eV for the minority spin, which add in squares. In these sums the two spins have 0.11 and 0.56 states per eV and atom, with root-mean-square velocities of 4.63 and 1.96 × 10⁵ m/s. With one relaxation time, the current's spin polarisation is 4%, in favour of the majority spin."]}, "run_times": {"this_property": ["r²SCAN single point with band energies (5 atoms, 1,694 k-points, bands at 144 k-points, spin-polarised): 40 s on 4 vCPUs (Intel Xeon).", "r²SCAN single point with band energies, 2 runs (5 atoms, 1,694 k-points, spin-polarised): 8 s (bands at 356 k-points) and 11 s (bands at 320 k-points) on 16 vCPUs (AMD EPYC).", "BoltzTraP2, band interpolation and Boltzmann transport, 2 runs (5 atoms): 7 s (7 bands, 144 irreducible k-points) and 12 s (8 bands, 356 irreducible k-points) on 4 vCPUs (AMD EPYC).", "Together these used 9.0 vCPU-minutes."]}}